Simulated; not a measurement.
{"subject": "Diffusion of one Mo adatom on two layers of pseudomorphic W on Mo(110)", "series": ["Adatoms on two layers of pseudomorphic W on Mo(110), in which the adatom changes", "Mo adatoms on Mo(110), with a pseudomorphic cap beneath them, in which the cap changes"], "substrate": "The cell has Mo₄₈W₃₂ and one adatom, in 10.89 × 10.89 Å at 109°, and is 24.4 Å high. It was cut from the bcc crystal (a = 3.143 Å in r²SCAN+rVV10), with close-packed rows along x, and its lowest 32 atoms are held. The added element's arrangement is a chosen model, begun on the sites that continue the metal's own stacking, and wasn't compared with others, such as mixed, clustered or misfitted ones. The clean slab was relaxed in each semilocal method, also from one random shake, which found nothing lower by over 0.02 eV. No other reconstruction was tried, whatever the real face does.", "method": {"r²SCAN+rVV10": "Plane-wave PAW in the DFT code, with a cutoff of 450 eV (the middle of a smooth one), 3 × 3 k-points centred on Γ, Gaussian smearing of 0.15 eV extrapolated to zero, and a dipole correction. Sites and saddles were run without spin, unless a test of each found a lower magnetic state. Each site and saddle is converged to 0.03 eV/Å on DFT's own forces, and each saddle's DFT curvature along its path is negative or nearly zero, unless a doubt says otherwise. Forces had an SCF tolerance of 1e-6 eV an atom, which is looser than the default. Each energy had the default, and the program's search for lower electronic states.", "PBEsol": "Converged in the same way at its own lattice constant (-0.4%), with a cutoff of 420 eV. Its points began at r²SCAN+rVV10's, and it had no search of its own for other sites or paths.", "RPBE": "Converged in the same way at its own lattice constant (+1.0%), with a cutoff of 420 eV. Its points began at r²SCAN+rVV10's, and it had no search of its own for other sites or paths.", "search": "The learned potential PET-MAD-S v1.6.0 and then PET-OMat-S v1.0.0, corrected to this case's 9 r²SCAN+rVV10 points, proposed the structures. From 6 unlike places it found 1 site and traced 2 paths between sites, and 2 exchanges with one surface atom, of which DFT followed the lowest if it came within about 0.6 eV of the hops. Every energy here is DFT's, but which sites a saddle joins, and the stability of each point in other directions, rest on that corrected potential. An exchange that DFT didn't follow can still end far below the adatom's lowest site.", "left_out": "The energies have no zero-point or thermal part, and no spin–orbit coupling. The cell is neutral, and the surface has no defects but those named."}, "known_errors": ["No measurement on a strained, capped, alloyed or partly covered metal was compared. Against 87 measured barriers on flat faces, mostly of metals, r²SCAN+rVV10's median error is 26% (0.08 eV), more often too high than too low, which misses our mark of 20%. Between cases that share an adatom or a substrate and differ by over 0.1 eV, it has the right order in 169 of 186 pairs, with a mean error of 47% of the mean difference. The measurements have errors too, and those of different laboratories sometimes differ severalfold. On the 67 that all three have, the median errors are 25% in r²SCAN+rVV10, 26% in PBEsol and 19% in RPBE.", "Against 26 measured adsorption energies of metal atoms, nearly all on metals, r²SCAN+rVV10's median error is 26% (0.53 eV; always guessing the measured median gives 15%), and it binds too strongly in 21. That misses our mark of 10%.", "A harder search from other starts, begun on another potential, was made for 24 random cases of this sort. It changed none of 31 barriers by over 0.03 eV, and 2 more had a value in only one of the searches. Rearranged structures are only met by chance, and it met one over 0.1 eV below the usual search's lowest in 1 of those cases. In one its lowest site was 1.6 eV (20%) higher.", "In 15 random cases on flat metals, two more layers with a finer k-mesh and more vacuum changed barriers by a mean of 0.01 eV (2% of their mean size) and at most 0.03 eV, and adsorption energies by a mean of 0.04 eV (1% or less of their mean size) and at most 0.14 eV. In 1 case the larger cell gave no barrier. In one more the two cells' lowest sites were unlike structures, 2.8 eV apart.", "In 11 random cases on flat metals, a wider cell changed barriers by a mean of 0.01 eV (3% of their mean size) and at most 0.07 eV, and adsorption energies by a mean of 0.04 eV (1% of their mean size) and at most 0.11 eV. In one more the two cells' lowest sites were unlike structures, 1.1 eV apart."], "meanings": "An adsorption energy is from the clean slab and the free atom, and is negative where the atom binds. A barrier for hopping is the highest saddle on the lowest route that was found from the adatom's lowest site to a copy of it, less that site's energy. A structure counts as rearranged, and not as a site, if an atom of the slab has left its place, or if the adatom lies over 2 Å below where it would touch the slab from above (by covalent radii).", "energies_eV": {"barrier for hopping, in the easiest direction": {"r²SCAN+rVV10": 0.795, "PBEsol": 0.801, "RPBE": 0.761}, "adsorption energy": {"r²SCAN+rVV10": -5.164, "PBEsol": -6.104, "RPBE": -4.966}}, "agreement_between_methods": ["The barrier for hopping spans 0.040 eV among these 3 methods, or 5% of their mean size.", "The adsorption energy spans 1.138 eV among these 3 methods, or 21% of their mean size.", "They agree on the sign of each energy that more than one of them gives."], "rates_per_second": {"about": "At 25, 100, 250 and 400 °C, for crossing one copy of that saddle from the site that its barrier counts from, by transition-state theory with no tunnelling or recrossing. Every method takes r²SCAN+rVV10's prefactors, which treat the adatom alone, on a held slab, as a quantum harmonic oscillator. The prefactors haven't been checked against measurements, and an error of 0.1 eV in a barrier changes a rate 49-fold at 25 °C and 5.6-fold at 400 °C.", "hopping, in the easiest direction": {"prefactor": "2.0e12, 1.9e12, 1.9e12, 1.9e12 (from vibrations of 1.8, 4.6 and 7.5 THz at the site, and 4.2 and 7.6 THz across the saddle)", "r²SCAN+rVV10": "7.1e-2, 3.6e1, 4.3e4, 2.2e6", "PBEsol": "5.6e-2, 3.0e1, 3.7e4, 2.0e6", "RPBE": "2.7e-1, 1.0e2, 9.1e4, 3.9e6", "fastest_over_slowest": "4.7, 3.5, 2.4, 2"}}, "routes_in_r²SCAN+rVV10": {"barrier for hopping, in the easiest direction": "Routes of this height span the whole plane. On the corrected potential one of them has 1 move, of 2.7 Å, and advances by (-0.9, 2.6) Å."}, "sites_and_saddles_in_r²SCAN+rVV10": {"lowest site": {"place": "a long bridge (the lattice's own site)", "nearest_neighbours_A": "2 W at 2.44, 1 W at 2.79, 1 W at 2.80", "height_over_the_clean_slab's_outermost_atom_A": 1.85, "most_displaced_atom_of_the_slab": "W, by 0.11 Å", "adatom's_Bader_charge_e": -0.09, "adatom's_Hirshfeld_moment_muB": 0.0, "change_in_the_work_function_eV": -0.54, "atoms_around_the_adatom_A": "Mo 0.00 0.00 0.00; W -0.92 -1.31 -1.84; W 0.93 1.31 -1.84; W -1.78 1.26 -1.74; W 1.79 -1.26 -1.74; W 0.00 0.00 -4.04"}, "saddle of the hop": {"energy_over_the_lowest_site_eV": 0.795, "place": "a short bridge", "nearest_neighbours_A": "2 W at 2.38", "height_over_the_clean_slab's_outermost_atom_A": 1.89, "most_displaced_atom_of_the_slab": "W, by 0.09 Å", "adatom's_Bader_charge_e": -0.02, "adatom's_Hirshfeld_moment_muB": 0.0, "change_in_the_work_function_eV": -0.5, "adatom's_rough_share_of_the_motion_along_the_path": 0.95, "atoms_around_the_adatom_A": "Mo 0.00 0.00 0.00; W -1.44 -0.02 -1.90; W 1.44 0.02 -1.90; W -0.44 -2.51 -1.81; W 0.44 2.51 -1.81; W 2.28 -2.56 -1.85; W -2.28 2.56 -1.85"}}, "clean_surface": {"work_function_eV": {"r²SCAN+rVV10": 4.96, "PBEsol": 4.92, "RPBE": 4.67}, "top_layer's_d_band_centre_from_the_Fermi_level_eV": {"r²SCAN+rVV10": {"W": -0.01}}}, "free_atom": {"moment_muB": {"r²SCAN+rVV10": 6.0, "PBEsol": 6.0, "RPBE": 6.0}}, "run_times": ["r²SCAN+rVV10 relaxation of a bulk metal in the DFT code (1 atoms): 9 s on 8 vCPUs (AMD EPYC).", "r²SCAN+rVV10 relaxation of a clean slab (80 atoms): 528 s on 16 vCPUs (AMD EPYC).", "search for sites and paths on the learned potential PET-MAD-S v1.6.0 (81 atoms): 272 s on 8 vCPUs (AMD EPYC).", "r²SCAN+rVV10 single points that steer the search in the DFT code, 3 runs (81 atoms): 100 to 398 s each on 16 vCPUs (AMD EPYC).", "search for sites and paths on the learned potential PET-OMat-S v1.0.0, corrected to the DFT points so far, 3 runs (81 atoms): 76 to 182 s each on 8 vCPUs (AMD EPYC, Intel Xeon).", "r²SCAN+rVV10 points that settle a minimum, and its search for lower states, in the DFT code (81 atoms): 1,144 s on 16 vCPUs (AMD EPYC).", "r²SCAN+rVV10 points that settle a saddle, and its search for lower states, in the DFT code (81 atoms): 913 s on 16 vCPUs (AMD EPYC).", "r²SCAN+rVV10 single point of a clean slab, with the search for lower states, in the DFT code (80 atoms): 653 s on 16 vCPUs (AMD EPYC).", "r²SCAN+rVV10 states of a free atom in the DFT code (1 atoms): 25 s on 8 vCPUs (AMD EPYC).", "r²SCAN+rVV10 single points for the adatom's vibrations in the DFT code, 2 runs (81 atoms): 365 to 388 s each on 16 vCPUs (AMD EPYC).", "PBEsol relaxation of a bulk metal in the DFT code (1 atoms): 7 s on 8 vCPUs (AMD EPYC).", "PBEsol relaxation of a clean slab, 2 runs (80 atoms): 25 to 271 s each on 16 vCPUs (AMD EPYC).", "PBEsol single point of a clean slab, with the search for lower states, in the DFT code (80 atoms): 441 s on 16 vCPUs (AMD EPYC).", "PBEsol states of a free atom in the DFT code (1 atoms): 10 s on 8 vCPUs (AMD EPYC).", "PBEsol points that settle a minimum, and its search for lower states, in the DFT code (81 atoms): 560 s on 16 vCPUs (AMD EPYC).", "PBEsol points that settle a saddle, and its search for lower states, in the DFT code (81 atoms): 472 s on 16 vCPUs (Intel Xeon).", "RPBE relaxation of a bulk metal in the DFT code (1 atoms): 7 s on 8 vCPUs (AMD EPYC).", "RPBE relaxation of a clean slab, 2 runs (80 atoms): 27 to 314 s each on 16 vCPUs (AMD EPYC).", "RPBE single point of a clean slab, with the search for lower states, in the DFT code (80 atoms): 508 s on 16 vCPUs (AMD EPYC).", "RPBE states of a free atom in the DFT code (1 atoms): 9 s on 8 vCPUs (AMD EPYC).", "RPBE points that settle a minimum, and its search for lower states, in the DFT code (81 atoms): 508 s on 16 vCPUs (AMD EPYC).", "RPBE points that settle a saddle, and its search for lower states, in the DFT code (81 atoms): 685 s on 16 vCPUs (AMD EPYC)."]}